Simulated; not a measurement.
{"formula": "K3Mo10O30", "space_group": "C2/m", "property": "relaxed structure and ground state", "method": {"name": "PBE", "program": "dft", "in_general": "The crystal is relaxed with density functional theory in a plane-wave PAW code, using PBE, a GGA functional, with spin. DFT starts from a learned potential's guess (PET-MAD or PET-OMat) where that lies near the starting structure, and from the starting structure too where the guess goes far. A few collinear magnetic orders are tried wherever a moment survives, and the relaxation keeps the starting symmetry unless such an order lowers it. All this is at 0 K, for perfectly ordered crystals, without zero-point energy, spin–orbit coupling, a Hubbard U or long-range dispersion forces."}, "structure": {"cell": {"a": 19.177, "b": 7.577, "c": 10.319, "beta": 120.24}, "sites": [["K", "2a", 0, 0, 0], ["K", "4i", 0.3155, 0, 0.7705], ["Mo", "4i", 0.2785, 0, 0.3291], ["Mo", "8j", 0.0759, 0.2453, 0.4555], ["Mo", "8j", 0.1395, 0.2505, 0.8461], ["O", "4e", 0.25, 0.25, 0], ["O", "4i", 0.0779, 0, 0.4866], ["O", "4i", 0.1434, 0, 0.8302], ["O", "4i", 0.1857, 0, 0.1693], ["O", "4i", 0.2579, 0, 0.4731], ["O", "4i", 0.3449, 0, 0.189], ["O", "4i", 0.417, 0, 0.5107], ["O", "8j", 0.0388, 0.2518, 0.6475], ["O", "8j", 0.0934, 0.2776, 0.9487], ["O", "8j", 0.0951, 0.2464, 0.3116], ["O", "8j", 0.1819, 0.259, 0.6572]], "relaxed_in": "PBE", "starting_structure": "a measured one from the Crystallography Open Database", "before_relaxation": {"space_group": "C2/m", "cell": {"a": 18.255, "b": 7.564, "c": 9.894, "beta": 117.6}, "sites": [["K", "2a", 0, 0, 0], ["K", "4i", 0.3118, 0, 0.7803], ["Mo", "4i", 0.2741, 0, 0.3264], ["Mo", "8j", 0.0795, 0.2446, 0.4572], ["Mo", "8j", 0.1385, 0.2501, 0.8463], ["O", "4e", 0.25, 0.25, 0], ["O", "4i", 0.0801, 0, 0.4891], ["O", "4i", 0.1412, 0, 0.8305], ["O", "4i", 0.1809, 0, 0.1633], ["O", "4i", 0.2502, 0, 0.474], ["O", "4i", 0.3437, 0, 0.187], ["O", "4i", 0.4109, 0, 0.5067], ["O", "8j", 0.0379, 0.254, 0.6459], ["O", "8j", 0.0884, 0.2821, 0.9508], ["O", "8j", 0.1014, 0.2444, 0.3085], ["O", "8j", 0.1853, 0.2578, 0.661]]}}, "values": {"volume_Å3_per_atom": 15.06, "density_g_per_cm3": 3.99, "formation_energy_eV_per_atom": -2.017, "band_gap_eV": 0.0, "magnetic_order": "none"}, "measured": ["Measured at an unlisted temperature: a = 18.255 Å, b = 7.564 Å, c = 9.894 Å and β = 117.60° (Zeitschrift für Kristallographie 149, 127, 1979; COD 8103530). The relaxed volume is 7.0% larger. In the measured cell, the relaxed fractional coordinates put every atom within 0.15 Å of its measured place."], "notes_on_the_results": {"notes": ["Relaxed K₃Mo₁₀O₃₀: space group C2/m, 43 atoms in the primitive cell, 15.06 Å³ per atom, 3.99 g/cm³", "Neighbours: K1 has 10 O (4 at 2.98, 2 at 3.08 and 4 at 3.35 Å) [2 more O at 3.93 Å]. K2 has 7 O at 2.69 to 3.03 Å. Mo1 has 6 O (2 at 1.71 to 1.72, 2 at 1.96 and 2 at 2.36 Å, the nearest two 105° apart) [MoO₆ octahedron, uneven bonds, angles 73 to 105°]. Mo2 has 6 O (5 at 1.70 to 2.05 and 1 at 2.42 Å) [MoO₆ octahedron, uneven bonds, angles 74 to 110°]. Mo3 has 6 O (1 at 1.70, 4 at 1.90 to 1.99 and 1 at 2.46 Å) [MoO₆ octahedron, uneven bonds, angles 72 to 103°]. O1, O2 and O3 have 2 Mo at 1.88 to 1.91 Å (162 to 180° apart). O4 has 1 Mo at 1.71 Å and 1 K at 3.08 Å. O5 has 1 Mo at 1.72 Å and 1 K at 2.69 Å. O6, O7 and O8 have 3 Mo (2 at 1.90 to 1.99 and 1 at 2.36 to 2.42 Å, the nearest two 146 to 162° apart). O9 has 1 Mo at 1.70 Å and 2 K at 2.98 and 3.03 Å. O10 has 1 Mo at 1.70 Å and 2 K at 2.97 and 3.35 Å. O11 has 3 Mo (1 at 1.96, 1 at 2.05 and 1 at 2.46 Å, the nearest two 106° apart) and 1 K at 2.96 Å. The shortest Mo–Mo distance is 3.19 Å.", "Formation energy: −2.017 eV per atom, from bcc K (space group Im-3m), bcc Mo (space group Im-3m) and O₂ molecules.", "Magnetism: no moments. No lower state came from starting with parallel or opposed spins.", "Band gap (PBE): none, so it is a metal. Its Fermi level lies about 1.2 eV above a gap of about 0.7 eV, with 3 electrons between them for every 43 atoms. The density of states at the Fermi level, averaged over about 0.1 eV, is 0.09 per eV per atom."]}, "run_times": {"this_calculation": ["The learned potential PET-MAD, first guess at the structure, which DFT may not use (43 atoms): 21 s on 4 vCPUs (AMD EPYC).", "PBE single point, 15 runs: from 15 s (43 atoms, 36 k-points, light settings) to 57 s (43 atoms, 36 k-points, spin-polarised, light settings) on 16 vCPUs (Intel Xeon), summing to 8.6 min.", "PBE relaxation (43 atoms, 72 k-points, 8 steps): 41 s on 16 vCPUs (Intel Xeon).", "PBE single point with band energies (43 atoms, 72 k-points, bands at 110 k-points): 68 s on 16 vCPUs (AMD EPYC).", "Together these used 2.8 vCPU-hours."]}}